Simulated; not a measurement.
{"subject": "Diffusion of one Pb adatom on Mo(211)", "series": ["Adatoms on Mo(211), in which the adatom changes", "Pb adatoms on metals' bcc (211) faces, in which the substrate's metal changes"], "substrate": "The cell has Mo₈₄ and one adatom, in 10.89 × 13.34 Å at 90°, and is 23.2 Å high. It was cut from the bcc crystal (a = 3.143 Å in r²SCAN+rVV10), with close-packed rows along x, and its lowest 36 atoms are held. The clean slab was relaxed in each semilocal method, also from one random shake, which found nothing lower by over 0.02 eV. No other reconstruction was tried, whatever the real face does.", "method": {"r²SCAN+rVV10": "Plane-wave PAW in the DFT code, with a cutoff of 450 eV (the middle of a smooth one), 3 × 3 k-points centred on Γ, Gaussian smearing of 0.15 eV extrapolated to zero, and a dipole correction. Sites and saddles were run without spin, unless a test of each found a lower magnetic state. Each site and saddle is converged to 0.03 eV/Å on DFT's own forces, and each saddle's DFT curvature along its path is negative or nearly zero, unless a doubt says otherwise. Forces had an SCF tolerance of 1e-6 eV an atom, which is looser than the default. Each energy had the default, and the program's search for lower electronic states. In a magnetic slab that search keeps the order of the slab's moments.", "PBEsol": "Converged in the same way at its own lattice constant (-0.4%), with a cutoff of 420 eV. Its points began at r²SCAN+rVV10's, and it had no search of its own for other sites or paths.", "RPBE": "Converged in the same way at its own lattice constant (+1.0%), with a cutoff of 420 eV. Its points began at r²SCAN+rVV10's, and it had no search of its own for other sites or paths.", "search": "The learned potential PET-MAD-S v1.6.0, corrected to this case's 29 r²SCAN+rVV10 points, proposed the structures. From 9 unlike places it found 1 site and traced 2 paths between sites, and 4 exchanges with one surface atom, of which DFT followed the lowest if it came within about 0.6 eV of the hops. Every energy here is DFT's, but which sites a saddle joins, and the stability of each point in other directions, rest on that corrected potential.", "left_out": "The energies have no zero-point or thermal part, and no spin–orbit coupling. The cell is neutral, and the surface has no defects but those named."}, "known_errors": ["Against 87 measured barriers on flat faces, mostly of metals, r²SCAN+rVV10's median error is 26% (0.08 eV), more often too high than too low, which misses our mark of 20%. Between cases that share an adatom or a substrate and differ by over 0.1 eV, it has the right order in 169 of 186 pairs, with a mean error of 47% of the mean difference. The measurements have errors too, and those of different laboratories sometimes differ severalfold. On the 67 that all three have, the median errors are 25% in r²SCAN+rVV10, 26% in PBEsol and 19% in RPBE.", "Against 26 measured adsorption energies of metal atoms, nearly all on metals, r²SCAN+rVV10's median error is 26% (0.53 eV; always guessing the measured median gives 15%), and it binds too strongly in 21. That misses our mark of 10%.", "A harder search from other starts, begun on another potential, was made for 24 random cases of this sort. It changed none of 31 barriers by over 0.03 eV, and 2 more had a value in only one of the searches. Rearranged structures are only met by chance, and it met one over 0.1 eV below the usual search's lowest in 1 of those cases. In one its lowest site was 1.6 eV (20%) higher.", "In 15 random cases on flat metals, two more layers with a finer k-mesh and more vacuum changed barriers by a mean of 0.01 eV (2% of their mean size) and at most 0.03 eV, and adsorption energies by a mean of 0.04 eV (1% or less of their mean size) and at most 0.14 eV. In 1 case the larger cell gave no barrier. In one more the two cells' lowest sites were unlike structures, 2.8 eV apart.", "In 11 random cases on flat metals, a wider cell changed barriers by a mean of 0.01 eV (3% of their mean size) and at most 0.07 eV, and adsorption energies by a mean of 0.04 eV (1% of their mean size) and at most 0.11 eV. In one more the two cells' lowest sites were unlike structures, 1.1 eV apart."], "meanings": "An adsorption energy is from the clean slab and the free atom, and is negative where the atom binds. A barrier for hopping is the highest saddle on the lowest route that was found from the adatom's lowest site to a copy of it, less that site's energy. A structure counts as rearranged, and not as a site, if an atom of the slab has left its place, or if the adatom lies over 2 Å below where it would touch the slab from above (by covalent radii). In an exchange the adatom takes a surface atom's place, and that atom becomes the adatom. Its barrier also counts from the lowest site.", "doubts": ["Some of these results are doubtful; see the notes after them."], "energies_eV": {"barrier for hopping, in the easiest direction": {"r²SCAN+rVV10": 0.282, "PBEsol": 0.274, "RPBE": 0.222}, "barrier for hopping, in any other direction": {"r²SCAN+rVV10": 1.419, "PBEsol": 1.435, "RPBE": 1.163}, "barrier for exchange with a surface atom": {"r²SCAN+rVV10": 1.775, "PBEsol": 1.716, "RPBE": 1.593}, "adsorption energy": {"r²SCAN+rVV10": -4.732, "PBEsol": -4.868, "RPBE": -3.892}, "energy after an exchange, from the adatom's lowest site": {"r²SCAN+rVV10": 1.321}}, "agreement_between_methods": ["The barrier for hopping spans 0.060 eV among these 3 methods, or 23% of their mean size.", "The adsorption energy spans 0.976 eV among these 3 methods, or 22% of their mean size.", "Of the easiest hop and exchange, the easiest hop is lower in r²SCAN+rVV10, PBEsol and RPBE.", "They agree on the sign of each energy that more than one of them gives."], "rates_per_second": {"about": "At 25, 100, 250 and 400 °C, for crossing one copy of that saddle from the site that its barrier counts from, by transition-state theory with no tunnelling or recrossing. Every method takes r²SCAN+rVV10's prefactors, which treat the adatom alone, on a held slab, as a quantum harmonic oscillator. The prefactors haven't been checked against measurements, and an error of 0.1 eV in a barrier changes a rate 49-fold at 25 °C and 5.6-fold at 400 °C.", "hopping, in the easiest direction": {"prefactor": "1.2e12, 1.2e12, 1.2e12, 1.2e12 (from vibrations of 1.2, 2.3 and 2.8 THz at the site, and 2.3 and 2.8 THz across the saddle)", "r²SCAN+rVV10": "2.0e7, 1.8e8, 2.3e9, 9.1e9", "PBEsol": "2.7e7, 2.3e8, 2.7e9, 1.0e10", "RPBE": "2.1e8, 1.2e9, 8.5e9, 2.6e10", "fastest_over_slowest": "10, 6.5, 3.8, 2.8"}, "hopping, in any other direction": {"prefactor": "1.9e12, 1.9e12, 1.9e12, 1.9e12 (from vibrations of 1.2, 2.3 and 2.8 THz at the site, and 1.3 and 3.0 THz across the saddle)", "r²SCAN+rVV10": "2.0e-12, 1.3e-7, 4.1e-2, 4.5e1", "PBEsol": "1.1e-12, 7.9e-8, 2.9e-2, 3.4e1", "RPBE": "4.2e-8, 3.7e-4, 1.2e1, 3.7e3", "fastest_over_slowest": "4.0e4, 4.7e3, 4.2e2, 1.1e2"}, "exchange with a surface atom": {"prefactor": "1.2e12, 1.2e12, 1.2e12, 1.2e12 (assumed to be that for hopping in the easiest direction, so these rates may be tenfold off or more)", "r²SCAN+rVV10": "1.2e-18, 1.2e-12, 9.3e-6, 6.0e-2", "PBEsol": "1.2e-17, 7.8e-12, 3.5e-5, 1.7e-1", "RPBE": "1.4e-15, 3.6e-10, 5.3e-4, 1.4e0", "fastest_over_slowest": "1.2e3, 2.9e2, 57, 23"}}, "routes_in_r²SCAN+rVV10": {"barrier for hopping, in the easiest direction": "The route runs along the close-packed rows. On the corrected potential the route has 1 move, of 2.7 Å, and advances by (2.7, 0.0) Å.", "barrier for hopping, in any other direction": "The route runs across the close-packed rows. On the corrected potential the route has 1 move, of 4.5 Å, and advances by (0.0, 4.5) Å.", "barrier for exchange with a surface atom": "On the corrected potential the Mo atom that is pushed out ends 5.3 Å from where the adatom was, across the close-packed rows."}, "sites_and_saddles_in_r²SCAN+rVV10": {"lowest site": {"nearest_neighbours_A": "1 Mo at 2.92, 2 Mo at 2.94, 2 Mo at 3.25, 1 Mo at 3.27", "height_over_the_clean_slab's_outermost_atom_A": 1.62, "most_displaced_atom_of_the_slab": "Mo, by 0.08 Å", "adatom's_Bader_charge_e": -0.25, "adatom's_Hirshfeld_moment_muB": 0.01, "cell's_moment_muB": 0.35, "change_in_the_work_function_eV": 0.1, "atoms_around_the_adatom_A": "Pb 0.00 0.00 0.00; Mo 0.89 0.00 -2.78; Mo -0.96 2.26 -1.61; Mo -0.96 -2.26 -1.61; Mo 1.79 2.19 -1.59; Mo 1.79 -2.19 -1.59; Mo -1.88 0.00 -2.67"}, "saddle of the hop in the easiest direction": {"energy_over_the_lowest_site_eV": 0.282, "nearest_neighbours_A": "2 Mo at 2.89, 1 Mo at 2.93", "height_over_the_clean_slab's_outermost_atom_A": 1.74, "most_displaced_atom_of_the_slab": "Mo, by 0.07 Å", "adatom's_Bader_charge_e": -0.13, "adatom's_Hirshfeld_moment_muB": 0.01, "cell's_moment_muB": 0.44, "change_in_the_work_function_eV": 0.08, "adatom's_rough_share_of_the_motion_along_the_path": 0.97, "atoms_around_the_adatom_A": "Pb 0.00 0.00 0.00; Mo 0.52 -2.26 -1.72; Mo 0.52 2.26 -1.72; Mo -0.41 0.00 -2.90; Mo -2.16 2.21 -1.71; Mo -2.16 -2.21 -1.71; Mo 2.30 0.00 -2.82"}, "saddle of the hop in another direction": {"energy_over_the_lowest_site_eV": 1.419, "nearest_neighbours_A": "1 Mo at 2.82, 1 Mo at 2.83", "height_over_the_clean_slab's_outermost_atom_A": 2.47, "most_displaced_atom_of_the_slab": "Mo, by 0.05 Å", "adatom's_Bader_charge_e": -0.04, "adatom's_Hirshfeld_moment_muB": 0.01, "cell's_moment_muB": 0.31, "change_in_the_work_function_eV": 0.09, "adatom's_rough_share_of_the_motion_along_the_path": 0.99, "atoms_around_the_adatom_A": "Pb 0.00 0.00 0.00; Mo 1.40 0.00 -2.45; Mo -1.38 0.00 -2.48; Mo 0.40 2.21 -3.55; Mo 0.40 -2.22 -3.55; Mo 4.03 0.00 -2.44; Mo -4.05 0.00 -2.44"}, "saddle of the exchange": {"energy_over_the_lowest_site_eV": 1.775, "nearest_neighbours_A": "1 Mo at 2.88, 1 Mo at 2.95, 1 Mo at 2.97, 1 Mo at 3.14, 1 Mo at 3.17, 1 Mo at 3.42", "height_over_the_clean_slab's_outermost_atom_A": 1.31, "most_displaced_atom_of_the_slab": "Mo, by 1.52 Å, with its neighbours 1 Mo at 2.41, 1 Mo at 2.42, 1 Mo at 2.72 Å", "adatom's_Bader_charge_e": -0.31, "adatom's_Hirshfeld_moment_muB": 0.01, "cell's_moment_muB": 0.61, "change_in_the_work_function_eV": 0.06, "adatom's_rough_share_of_the_motion_along_the_path": 0.39, "atoms_around_the_adatom_A": "Pb 0.00 0.00 0.00; Mo -1.25 0.77 -2.48; Mo 0.20 -2.85 -0.73; Mo 1.55 0.69 -2.44; Mo 2.47 -1.46 -1.27; Mo -0.23 2.89 -1.30; Mo -2.76 -1.49 -1.36; Mo 0.57 -1.52 -3.62; Mo 2.49 2.91 -1.31"}, "end of the exchange": {"energy_over_the_lowest_site_eV": 1.321, "nearest_neighbours_A": "1 Mo at 2.85, 1 Mo at 2.91, 2 Mo at 2.92, 1 Mo at 3.07, 1 Mo at 3.23, 1 Mo at 3.27", "height_over_the_clean_slab's_outermost_atom_A": 0.72, "most_displaced_atom_of_the_slab": "Mo, by 2.74 Å, with its neighbours 2 Mo at 2.41, 1 Mo at 2.69 Å", "place": "in the place of the atom that it pushed out", "adatom's_Bader_charge_e": -0.32, "adatom's_Hirshfeld_moment_muB": 0.01, "cell's_moment_muB": 0.36, "change_in_the_work_function_eV": -0.08, "atoms_around_the_adatom_A": "Pb 0.00 0.00 0.00; Mo -1.02 1.92 -1.85; Mo -2.79 -0.37 -0.74; Mo 0.75 -2.80 0.33; Mo 2.79 -0.44 -0.74; Mo 1.75 1.79 -1.78; Mo 0.81 -0.38 -3.10; Mo -0.99 -2.60 -1.71; Mo -1.89 -0.38 -3.05; Mo 1.77 -2.62 -1.85; Mo -0.01 4.08 -0.73"}}, "clean_surface": {"work_function_eV": {"r²SCAN+rVV10": 4.17, "PBEsol": 4.17, "RPBE": 3.91}, "top_layer's_d_band_centre_from_the_Fermi_level_eV": {"r²SCAN+rVV10": {"Mo": -0.21}}, "largest_Hirshfeld_moment_of_an_atom_muB": {"r²SCAN+rVV10": 0.22, "PBEsol": 0.0, "RPBE": 0.0}}, "free_atom": {"moment_muB": {"r²SCAN+rVV10": 2.0, "PBEsol": 2.0, "RPBE": 2.0}, "has_fractional_occupations_in": ["PBEsol"]}, "notes_on_the_results": {"doubts": ["The clean slab is magnetic in r²SCAN+rVV10 (up to 0.22 μB on an atom), but not in PBEsol and RPBE. That magnetism may be an error of the functional, which its values then carry."]}, "run_times": ["r²SCAN+rVV10 relaxation of a bulk metal in the DFT code (1 atoms): 9 s on 8 vCPUs (AMD EPYC).", "r²SCAN+rVV10 relaxation of a clean slab (84 atoms): 2,131 s on 16 vCPUs (AMD EPYC).", "search for sites and paths on the learned potential PET-MAD-S v1.6.0 (85 atoms): 292 s on 8 vCPUs (AMD EPYC).", "r²SCAN+rVV10 single points that steer the search in the DFT code, 3 runs (85 atoms): 15 to 25 s each on one H100.", "search for sites and paths on the learned potential PET-MAD-S v1.6.0, corrected to the DFT points so far, 3 runs (85 atoms): 314 to 628 s each on 8 vCPUs (AMD EPYC, Intel Xeon).", "r²SCAN+rVV10 points that settle a minimum, and its search for lower states, in the DFT code, 2 runs (85 atoms): 115 to 131 s each on one H100.", "r²SCAN+rVV10 points that settle a saddle, and its search for lower states, in the DFT code, 3 runs (85 atoms): 134 to 198 s each on one H100.", "r²SCAN+rVV10 single point of a clean slab, with the search for lower states, in the DFT code (84 atoms): 2,612 s on 16 vCPUs (AMD EPYC).", "r²SCAN+rVV10 states of a free atom in the DFT code (1 atoms): 122 s on 8 vCPUs (AMD EPYC).", "r²SCAN+rVV10 single points for the adatom's vibrations in the DFT code, 3 runs (85 atoms): 69 to 75 s each on one H100.", "PBEsol relaxation of a bulk metal in the DFT code (1 atoms): 7 s on 8 vCPUs (AMD EPYC).", "PBEsol relaxation of a clean slab, 2 runs (84 atoms): 53 to 301 s each on 16 vCPUs (AMD EPYC).", "PBEsol single point of a clean slab, with the search for lower states, in the DFT code (84 atoms): 290 s on 16 vCPUs (AMD EPYC).", "PBEsol states of a free atom in the DFT code (1 atoms): 67 s on 8 vCPUs (AMD EPYC).", "PBEsol points that settle a minimum, and its search for lower states, in the DFT code (85 atoms): 28 s on one H100.", "PBEsol points that settle a saddle, and its search for lower states, in the DFT code, 3 runs (85 atoms): 33 to 54 s each on one H100.", "RPBE relaxation of a bulk metal in the DFT code (1 atoms): 7 s on 8 vCPUs (AMD EPYC).", "RPBE relaxation of a clean slab, 2 runs (84 atoms): 43 to 375 s each on 16 vCPUs (AMD EPYC).", "RPBE single point of a clean slab, with the search for lower states, in the DFT code (84 atoms): 322 s on 16 vCPUs (AMD EPYC).", "RPBE states of a free atom in the DFT code (1 atoms): 34 s on 8 vCPUs (AMD EPYC).", "RPBE points that settle a minimum, and its search for lower states, in the DFT code (85 atoms): 33 s on one H100.", "RPBE points that settle a saddle, and its search for lower states, in the DFT code, 3 runs (85 atoms): 38 to 48 s each on one H100."]}